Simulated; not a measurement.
{"series": "Capture at the (+2/+1) level of B_C in 4H-SiC, alone and with a neighbouring defect", "what_changes": "the neighbour", "about": "These values are gathered from the members' own records, and the series may have further members that aren't given here. A pair of members is compared in the methods that have both. The methods disagree on it if two put it in opposite orders, each by more than any stated margin, and it's otherwise too close to tell if one is within that margin. Signs are counted likewise. A percentage is null where the mean size is within the margin. Agreement between methods doesn't show that they're right.", "quantities": [{"quantity": "the level above the valence band, in eV", "methods_and_checks": ["DFT, in supercells of 120 to 224 sites, with the screened hybrid HSE06, r²SCAN with 1/ε∞ of exact exchange (DD-r²SCAN), the middle-range hybrid HISS and plain r²SCAN. Each has its own band edges and its own curves, along the line between the two charges' minima. A small v is a vacancy. HSE06's levels passed their lab check, missing 55 measured ones, mostly in Si, Ge and GaN, by 0.13 eV on average (10% of the gap), while HISS's and r²SCAN's failed it. HSE06's differences within a host missed by 0.14 eV, nearly their own mean size, its only three in oxides were about 0.4 eV too shallow, and no gate oxide or silicon nitride was checked."], "members": [{"member": "B_C–C_i", "note": "It lies on the hexagonal site of C. Its own record has further notes. In B_C–C_i(+2), B has left its site. In B_C–C_i(+1), B has left its site.", "HSE06": 1.48, "DD-r²SCAN": 1.66, "HISS": 1.83, "r²SCAN": 1.11}, {"member": "B_C–F_C", "note": "It lies on the quasi-cubic site of C and the quasi-cubic site of C. +1 is never the stable charge. Its own record has further notes.", "HSE06": 1.59, "DD-r²SCAN": 1.68, "HISS": 1.96, "r²SCAN": 1.13}, {"member": "B_C–F_i", "note": "It lies on the quasi-cubic site of C. Its own record has further notes. It's outside the gap in r²SCAN.", "HSE06": 0.37, "DD-r²SCAN": 0.43, "HISS": 0.66, "r²SCAN": -0.1}, {"member": "B_C–Cl_C", "note": "It lies on the hexagonal site of C and the quasi-cubic site of C. Its own record has further notes.", "HSE06": 2.19, "DD-r²SCAN": 2.27, "HISS": 2.48, "r²SCAN": 1.71}], "agreement": {"margin": 0.03, "all methods": {"on_each_member's_sign": {"agree": 3, "disagree": 1}, "on_each_pair's_order": {"agree": 5, "disagree": 0, "too_close_to_tell": 1}}, "DD-r²SCAN against HSE06": {"on_each_member's_sign": {"agree": 4, "disagree": 0}, "on_each_pair's_order": {"agree": 5, "disagree": 0, "too_close_to_tell": 1}, "mean_difference": 0.102, "mean_absolute_difference_as_percent_of_the_mean_size": 7.3, "mean_absolute_difference_in_changes_between_members_as_percent_of_their_mean_size": 6.6}, "HISS against HSE06": {"on_each_member's_sign": {"agree": 4, "disagree": 0}, "on_each_pair's_order": {"agree": 6, "disagree": 0}, "mean_difference": 0.325, "mean_absolute_difference_as_percent_of_the_mean_size": 23.1, "mean_absolute_difference_in_changes_between_members_as_percent_of_their_mean_size": 5.4}, "r²SCAN against HSE06": {"on_each_member's_sign": {"agree": 3, "disagree": 1}, "on_each_pair's_order": {"agree": 5, "disagree": 0, "too_close_to_tell": 1}, "mean_difference": -0.445, "mean_absolute_difference_as_percent_of_the_mean_size": 31.6, "mean_absolute_difference_in_changes_between_members_as_percent_of_their_mean_size": 6.1}}}, {"quantity": "the mean of the two charges' relaxation energies, in eV", "methods_and_checks": ["DFT, in supercells of 120 to 224 sites, with the screened hybrid HSE06, r²SCAN with 1/ε∞ of exact exchange (DD-r²SCAN), the middle-range hybrid HISS and plain r²SCAN. Each has its own band edges and its own curves, along the line between the two charges' minima. A small v is a vacancy. These missed their lab check: 20 in HSE06, mostly in GaN, were too large by 0.17 eV on average (53% of their mean), as an offset and not a factor, though changes within a host were good to 28%."], "members": [{"member": "B_C–C_i", "note": "It lies on the hexagonal site of C. Its own record has further notes. In B_C–C_i(+2), B has left its site. In B_C–C_i(+1), B has left its site.", "DD-r²SCAN": 0.58, "HISS": 0.6, "r²SCAN": 0.54}, {"member": "B_C–F_C", "note": "It lies on the quasi-cubic site of C and the quasi-cubic site of C. +1 is never the stable charge. Its own record has further notes.", "HSE06": 0.62, "DD-r²SCAN": 0.72, "HISS": 0.75}, {"member": "B_C–F_i", "note": "It lies on the quasi-cubic site of C. Its own record has further notes.", "HSE06": 1.25, "DD-r²SCAN": 1.25, "HISS": 1.42, "r²SCAN": 1.07}, {"member": "B_C–Cl_C", "note": "It lies on the hexagonal site of C and the quasi-cubic site of C. Its own record has further notes.", "DD-r²SCAN": 0.6, "HISS": 0.62, "r²SCAN": 0.5}]}, {"quantity": "the classical barrier to capturing a hole, in eV, where the level is in the gap and the curves give one under 2.5", "methods_and_checks": ["DFT, in supercells of 120 to 224 sites, with the screened hybrid HSE06, r²SCAN with 1/ε∞ of exact exchange (DD-r²SCAN), the middle-range hybrid HISS and plain r²SCAN. Each has its own band edges and its own curves, along the line between the two charges' minima. A small v is a vacancy. These missed their lab check: half of 16 in HSE06 were 0.12 to 2.3 eV where the measured activation energy is under 0.09, so a high one doesn't show that the real capture is slow."], "members": [{"member": "B_C–C_i", "note": "It lies on the hexagonal site of C. Its own record has further notes. In B_C–C_i(+2), B has left its site. In B_C–C_i(+1), B has left its site."}, {"member": "B_C–F_C", "note": "It lies on the quasi-cubic site of C and the quasi-cubic site of C. +1 is never the stable charge. Its own record has further notes.", "r²SCAN": 0.08}, {"member": "B_C–F_i", "note": "It lies on the quasi-cubic site of C. Its own record has further notes."}, {"member": "B_C–Cl_C", "note": "It lies on the hexagonal site of C and the quasi-cubic site of C. Its own record has further notes. HSE06's, DD-r²SCAN's and HISS's rest on an extended curve."}]}]}